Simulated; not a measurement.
{"property": "capture of carriers at a defect's level", "host": "monoclinic HfO₂", "formula": "HfO2", "space_group": "P2_1/c", "defect": "Mo on a site of Hf", "symbol": "Mo_Hf", "level": "(+2/+1)", "series": ["Capture at the levels of Mo_Hf in monoclinic HfO₂", "Capture at the (+2/+1) level of Mo_Hf in monoclinic HfO₂, alone and with a neighbouring defect", "Capture at the (+2/+1) level of defects on a site of Hf in monoclinic HfO₂", "Capture at the (+2/+1) level of Mo on a cation's site, in several hosts"], "method": "Every value is calculated by DFT, and not measured, in our plane-wave PAW DFT code. Each is under its method's name: the screened hybrid HSE06; DD-r²SCAN, which is r²SCAN with a share of 1/ε∞ = 0.22 of unscreened exact exchange; the middle-range hybrid HISS; or plain r²SCAN, whose gap is too narrow. The cell has 144 sites, on r²SCAN's lattice, with one mean-value k-point and smooth cutoffs centred on 510 eV (HSE06 and HISS) and 540 eV (DD-r²SCAN and r²SCAN). Each charge's start came from a search of many sites, shapes and spins in r²SCAN and HSE06. HSE06 relaxed those starts. To find two states that a downhill path joins, one charge's structure is then given the other charge and relaxed. Each method relaxed both states at those spins, and followed each along the line through the minima, with closed shells kept unpolarised. Lower electronic states were searched for at both minima's structures, and not at the other points. The points take a looser SCF tolerance than the default, which moved a test's energy by under 0.2 meV. Where the carrier leaves its orbital on the defect, the difference of the two curves is extended as a straight line. Levels have Kumagai and Oba's correction (Phys. Rev. B 89, 195205), and count from that method's own band edges. The ions beyond the cell are added, as a second vibration that a point charge displaces, to the relaxation energies, Huang–Rhys factors, light, barriers and cross-sections. Cross-sections follow Alkauskas, Yan and Van de Walle (Phys. Rev. B 90, 075202), on each method's anharmonic curves. All take HSE06's electron–phonon coupling with the bands within 26 meV of the edge, uncorrected for the cell's charge, and a point charge's Sommerfeld factor at HSE06's harmonic mean mass. That analysis is by our own code. There is no spin–orbit coupling, dispersion term, vibrational entropy or narrowing of the gap by vibrations.", "lab_check": {"result": "This kind missed most of the marks that were set before it was compared with measurements. Only its levels passed. The figures are HSE06's, mostly for Si, Ge and GaN, and no gate oxide or silicon nitride was checked.", "levels": "Passed in HSE06 and DD-r²SCAN, and missed in the other two. 55 of 57 were found, and missed by 0.13 eV on average (10% of the gap), and by up to 0.67. DD-r²SCAN's missed by 0.13, HISS's by 0.18 and r²SCAN's by 0.28. Differences within a host missed by 0.14 eV, which is 90% of their mean size, though those over 0.2 eV had the right sign in 93% of pairs. The only three in oxides (Ga₂O₃ and ZnO) were all about 0.4 eV too shallow (34 to 71% of their depth). HSE06's gaps of GaN and AlN are 8% too narrow, and the other hybrids' 5 to 16% too wide. Oxides' gaps may be further off.", "relaxation_energies": "Missed. 20 were too large by 0.17 eV on average (53% of the measured mean), as an offset and not a factor, and the other hybrids' were larger still. In GaN about 0.07 eV of that comes from how the measured ones are defined. Changes within a host were good to 28%, and those over 0.1 eV had the right sign in 96% of pairs. Ten phonon energies were 37% too low, largely as they leave out the ions beyond the cell.", "light": "Missed. All 16 energies were too low, by 0.45 eV on average (17%; DD-r²SCAN's missed by 12% and HISS's by 11%) and by up to 1.3 in ZnO, though changes over 0.2 eV within a host all had the right sign. Ten widths in GaN were within 11% on average, but their order was unreliable.", "cross_sections": "Missed badly. 30 of 44 got a value. The 16 that release under three times their relaxation energy were off by a median factor of 10, and by up to 10⁵. The other 14 were off by a median factor of about 6,000, and by up to 10¹⁰ or more, nearly all too low, as were all 7 at attractive centres.", "barriers": "Missed. The cross-sections' own had a value for only 11, which missed by 0.02 eV on average, or as much as their size. Of the 16 classical barriers on the curves, 8 were under 0.1 eV, and the rest were 0.12 to 2.3 eV. So a high barrier or a small cross-section here doesn't show that the real capture is slow."}, "known_error": "A random sample, of 69 levels of 25 defects, was repeated in HSE06 in a cell about twice as large, at one k-point. In gaps over 2 eV the levels moved by 0.3% of the gap on average, the relaxation energies by 1.5% of their mean and the barriers by 5% of theirs. In narrower gaps those were 1.3%, 7% and 27%, the last mostly in a few cases. Cross-sections typically moved under twofold, but at worst by over 10⁵ (in Ge). By the later, fuller set of those repeats, about one in nine distances between the minima, and one in seven Huang–Rhys factors, moved by 10% or more. Searching 26 crossings in all coordinates changed their barriers by about 20% of their mean, and lowered 5 by over 0.1 eV. In a small cell, VASP's HSE06 repeated 172 sums of the two relaxation energies to 0.3% of their mean in the wider gaps, and to 0.5% in the narrower. In one more it ended in another electronic state, and was 55% higher. A barrier that rests on an extended curve is rough. Searching 47 defects again, with three times the random moves, found a state that was over 0.1 eV lower at 5 of their 154 stable charges (3%), all in oxides.", "definitions": "Q is the mass-weighted distance along the straight line from the higher charge's minimum (x = 0) to the lower's (x = 1). A charge's relaxation energy is its energy at the other's structure above its own minimum. Its phonon energy is from the cell's curvature along Q about that minimum, and its Huang–Rhys factor counts the phonons in its relaxation. A barrier on the curves is the least classical energy at which the two states meet, with the carrier at its band's edge. Tunnelling or a crossing off the line can make a real activation energy far lower, and a repulsive centre's field adds to it. Marcus's is (released − λ)²/4λ, for the mean relaxation energy λ, where the two are within twofold. A capture is inverted if it releases more than the final charge's relaxation energy. Light's energies are vertical ones, between the level and that band's edge. They're given where they lie in the gap and both charges keep the carrier on the defect, and don't show that it glows. A width is at half height, for a Gaussian. It takes one vibration along the line for all those in the cell, and so is narrower than they would give wherever soft and stiff ones both take part. A cross-section is for direct capture by many phonons alone, into one final structure, and is the coefficient over √(3kT/m), with the density-of-states mass. It leaves out capture through excited or hydrogen-like states, other vibrations, Auger capture and light, so a real one can be far larger. The carrier is taken to be in its band, though many oxides trap holes by themselves. A host's atom between the sites, with an empty site beside it, has sometimes just swung aside by about 1 Å, with its bonds whole. A small v is a vacancy.", "notes_with_values_in_HSE06_unless_they_name_another_method": ["In this host HSE06 traps a hole with no defect, about 0.11 eV from its band's edge. So a defect binds one only by as much as its level is deeper than that."], "band_gap_eV": {"HSE06": 5.72, "DD-r²SCAN": 6.58, "HISS": 6.58, "r²SCAN": 4.59}, "level_above_valence_band_eV": {"HSE06": 1.93, "DD-r²SCAN": 2.23, "HISS": 2.13, "r²SCAN": 1.43}, "distance_between_the_minima_u½Å": {"HSE06": 1.78, "DD-r²SCAN": 1.8, "HISS": 1.81, "r²SCAN": 1.64}, "longest_move_of_an_atom_Å": {"HSE06": 0.13, "DD-r²SCAN": 0.13, "HISS": 0.14, "r²SCAN": 0.12}, "part_of_each_relaxation_energy_from_ions_beyond_the_cell_eV": 0.28, "states": [{"charge": 2, "net_spin_μB": 0, "structure_in_HSE06": "One Mo lies on a 7-fold site of Hf, with 7 O at 1.82 to 2.26 Å.", "relaxation_energy_eV": {"HSE06": 0.9, "DD-r²SCAN": 0.93, "HISS": 0.98, "r²SCAN": 0.8}, "phonon_energy_meV": {"HSE06": 42, "DD-r²SCAN": 42, "HISS": 44, "r²SCAN": 41}, "Huang_Rhys_factor": {"HSE06": 18.0, "DD-r²SCAN": 19.0, "HISS": 19.0, "r²SCAN": 16.0}}, {"charge": 1, "net_spin_μB": 1, "structure_in_HSE06": "One Mo lies on a 7-fold site of Hf, with 7 O at 1.88 to 2.26 Å.", "relaxation_energy_eV": {"HSE06": 0.97, "DD-r²SCAN": 1.01, "HISS": 1.07, "r²SCAN": 0.87}, "phonon_energy_meV": {"HSE06": 42, "DD-r²SCAN": 42, "HISS": 44, "r²SCAN": 42}, "Huang_Rhys_factor": {"HSE06": 20.0, "DD-r²SCAN": 20.0, "HISS": 21.0, "r²SCAN": 17.0}}], "electron_capture": {"reaction": "Mo_Hf(+2) + e⁻ → Mo_Hf(+1)", "centre": "attractive", "energy_released_eV": {"HSE06": 3.79, "DD-r²SCAN": 4.36, "HISS": 4.45, "r²SCAN": 3.16}, "barrier_rests_on_an_extended_curve_in": "DD-r²SCAN and r²SCAN", "barrier_on_the_curves_eV": {"DD-r²SCAN": "over 2.5"}, "Marcus's_barrier_eV": {"HSE06": 2.18, "DD-r²SCAN": "over 2.5", "HISS": "over 2.5", "r²SCAN": 1.62}, "emitted_light_eV": {"HSE06": 2.82, "DD-r²SCAN": 3.35, "HISS": 3.38, "r²SCAN": 2.29}, "its_width_at_0_K_eV": {"HSE06": 0.55, "DD-r²SCAN": 0.56, "HISS": 0.58, "r²SCAN": 0.53}, "absorbed_light_that_frees_the_carrier_eV": {"HSE06": 4.69, "DD-r²SCAN": 5.29, "HISS": 5.43, "r²SCAN": 3.96}, "doubts_on_the_cross_section": "In HSE06 the capture releases over three times its relaxation energy, where one vibration gives far too little, and other routes usually take over. An attractive centre often captures much faster through its hydrogen-like states.", "direct_multiphonon_cross_section_at_300_K_cm²": {"HSE06": "under 1e-24", "DD-r²SCAN": "under 1e-24", "HISS": "under 1e-24", "r²SCAN": "under 1e-24"}, "in_HSE06": {"coupling_eV_per_u½Å": 0.0055, "coupling_taken_at": "Mo_Hf(+1)", "Sommerfeld_factor_at_300_K": 21.0}}, "hole_capture": {"reaction": "Mo_Hf(+1) + h⁺ → Mo_Hf(+2)", "centre": "repulsive", "energy_released_eV": {"HSE06": 1.93, "DD-r²SCAN": 2.23, "HISS": 2.13, "r²SCAN": 1.43}, "Marcus's_barrier_eV": {"HSE06": 0.27, "DD-r²SCAN": 0.41, "HISS": 0.3, "r²SCAN": 0.11}, "emitted_light_eV": {"HSE06": 1.03, "DD-r²SCAN": 1.29, "HISS": 1.14, "r²SCAN": 0.63}, "its_width_at_0_K_eV": {"HSE06": 0.5, "DD-r²SCAN": 0.51, "HISS": 0.53, "r²SCAN": 0.48}, "absorbed_light_that_frees_the_carrier_eV": {"HSE06": 2.9, "DD-r²SCAN": 3.23, "HISS": 3.19, "r²SCAN": 2.29}, "doubts_on_the_cross_section": "The coupling along the line is very weak, as it is where symmetry forbids it, so other vibrations, or a band just past the edge, may carry the capture. With the coupling at Mo_Hf(+1) instead, HSE06 gives 4.2e-24 cm².", "direct_multiphonon_cross_section_at_300_K_cm²": {"HSE06": 6.2e-23, "DD-r²SCAN": 2.2e-24, "HISS": 2.6e-23, "r²SCAN": 2.9e-21}, "its_range_among_the_hybrids_in_decades": 1.4, "in_HSE06": {"coupling_eV_per_u½Å": 0.0018, "coupling_taken_at": "Mo_Hf(+2)", "Sommerfeld_factor_at_300_K": 0.0014, "coefficient_at_300_K_cm³_per_s": 4.1e-16, "cross_section_cm²": {"150 K": 3.2e-24, "450 K": 4.5e-22}, "its_activation_energy_near_300_K_eV": 0.12}}, "agreement_between_methods": {"the_level_lies": {"in the gap's lower half": "HSE06, DD-r²SCAN, HISS and r²SCAN"}, "the_lower_barrier_on_the_curves_is": {"the hole's": "HSE06, DD-r²SCAN, HISS and r²SCAN"}, "the_electron's_capture_is": {"inverted": "HSE06, DD-r²SCAN, HISS and r²SCAN"}, "the_hole's_capture_is": {"inverted": "HSE06, DD-r²SCAN, HISS and r²SCAN"}, "range_of_λ_among_the_hybrids_as_percent_of_its_mean": 9}, "atoms_in_HSE06": {"orbital_that_takes_the_carrier": "By Löwdin's projections at x = 0.5 and one k-point, which can make like atoms differ, it has 67% on Mo1 (mostly d), 6% on O2 (mostly p) and 5% on O1 (mostly p), and 1% on the half of the atoms that is furthest from the defect.", "bonds_and_near_distances_that_change_most_Å_from_+2_to_+1": ["O3–Hf3 2.445 → 2.294", "O3–Mo1 1.936 → 2.082", "Hf2–O2 2.241 → 2.129", "Hf1–O1 2.286 → 2.198", "O2–Mo1 1.854 → 1.933", "O4–Mo1 1.980 → 2.046"], "columns": "atom | place at x = 0, in Å from the defect's middle | move to x = 1, in Å | moments at x = 0 and 1, in μB | Bader charges likewise", "nearest_atoms": ["Mo1 | 0.00 0.00 0.00 | 0.00 -0.01 0.03 | 0.00 0.81 | 2.94 2.67", "O1 | 1.07 -1.33 -0.62 | 0.01 -0.06 -0.04 | 0.00 0.02 | -1.13 -1.21", "O2 | 1.50 1.06 0.27 | 0.05 0.07 0.02 | 0.00 0.03 | -1.16 -1.24", "O3 | -0.62 1.36 -1.23 | 0.01 0.10 -0.08 | 0.00 0.03 | -1.25 -1.33", "O4 | -1.48 -0.99 0.88 | -0.04 -0.04 0.07 | 0.00 0.01 | -1.27 -1.32", "O5 | 0.65 -0.56 1.83 | 0.03 -0.04 -0.01 | 0.00 0.01 | -1.25 -1.27", "O6 | -1.11 -0.99 -1.59 | -0.01 0.02 0.03 | 0.00 0.01 | -1.33 -1.34", "O7 | -1.08 1.56 1.23 | -0.01 0.00 -0.01 | 0.00 0.01 | -1.36 -1.37", "Hf1 | 0.38 -2.14 -2.64 | 0.01 0.02 0.03 | 0.00 0.01 | 2.77 2.77", "Hf2 | 2.88 2.67 -0.45 | -0.03 -0.02 0.02 | 0.00 0.01 | 2.79 2.78", "Hf3 | 0.43 3.09 -2.60 | -0.02 -0.02 0.01 | 0.00 0.00 | 2.76 2.77"]}, "curves_in_HSE06": {"columns": "x | Q in u½Å | the cell's energy in eV above its own minimum, of Mo_Hf(+2) | of Mo_Hf(+1). Brackets mark a point that the curve leaves out, as one charge's electrons are changing their state there or before it, and a dash one that wasn't obtained.", "points": ["-1.81 | -3.22 | 2.628 | (6.023)", "-1.37 | -2.44 | 1.422 | 4.179", "-0.93 | -1.65 | 0.618 | 2.684", "-0.47 | -0.83 | 0.151 | 1.517", "0.00 | 0.00 | 0.000 | 0.687", "0.25 | 0.44 | 0.040 | 0.382", "0.50 | 0.89 | 0.158 | 0.168", "0.75 | 1.33 | 0.350 | 0.042", "1.00 | 1.78 | 0.613 | 0.000", "1.46 | 2.59 | 1.271 | 0.138", "1.96 | 3.47 | 2.246 | 0.599", "2.46 | 4.37 | 3.506 | 1.405", "2.98 | 5.30 | 5.096 | 2.611"]}, "host_crystal": {"primitive_cell_Å": ["5.1136 0.0000 -0.0068", "0.0000 5.1816 0.0000", "-0.8647 0.0000 5.2237"], "supercell_matrix": [[-1, 2, -1], [1, 2, 1], [2, -1, -1]], "nearest_image_Å": 12.4, "means_over_directions_in_r²SCAN": {"optical_permittivity": 4.55, "static_permittivity": 17.6, "mean_longitudinal_optical_phonon_meV": 83}, "masses_of_one_band_and_valley_in_HSE06": {"electron": {"density_of_states": 1.6, "harmonic_mean": 1.3}, "hole": {"density_of_states": 3.1, "harmonic_mean": 2.7}}}, "run_times": ["HSE06 relaxation and search for lower electronic states in our DFT code, 3 runs (144 atoms): 28 to 38 s each on one H200.", "HSE06 in our DFT code: both charges' relaxations, the points of both curves, and the searches for lower electronic states (144 atoms): 257 s on one H200.", "HSE06 relaxation of the perfect supercell, and band edges in the primitive cell, in our DFT code (144 atoms): 19 s on one H200.", "HSE06 electron–phonon couplings with the band edges in our DFT code (144 atoms): 157 s on one H200.", "DD-r²SCAN in our DFT code: both charges' relaxations, the points of both curves, and the searches for lower electronic states (144 atoms): 314 s on one H200.", "DD-r²SCAN relaxation of the perfect supercell, and band edges in the primitive cell, in our DFT code (144 atoms): 17 s on one H200.", "HISS in our DFT code: both charges' relaxations, the points of both curves, and the searches for lower electronic states (144 atoms): 307 s on one H200.", "HISS relaxation of the perfect supercell, and band edges in the primitive cell, in our DFT code (144 atoms): 49 s on one H200.", "r²SCAN in our DFT code: both charges' relaxations, the points of both curves, and the searches for lower electronic states (144 atoms): 1,150 s on 32 vCPUs (Intel Xeon).", "r²SCAN relaxation of the perfect supercell, and band edges in the primitive cell, in our DFT code (144 atoms): 20 s on 32 vCPUs (AMD EPYC)."]}